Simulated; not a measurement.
{"formula": "Au2Bi2Sb", "space_group": "R-3m", "property": "Bader charges", "method": {"name": "r²SCAN+rVV10, with Bader's analysis of the density", "program": "our DFT code", "known_error": "In our tests on over 100 crystals, our DFT code's and VASP's mean charges of an element differed by 0.01 e in the median, and by about 0.3 e at most, in perchlorates, where our DFT code's match a calculation with all the electrons."}, "notes": ["A Bader charge is not an oxidation state: in a salt it's usually smaller, and in an alloy it also counts how the atoms share the space.", "Our own script averages the atoms' charges, and gives any maximum of the density on a bond between two like atoms of a non-metal or metalloid to those atoms.", "Electrons between the atoms, as in an electride, count as an atom's unless the density has a maximum there.", "The values leave out spin–orbit coupling."], "structure": {"cell": {"a": 4.187, "c": 25.252}, "sites": [["Au", "6c", 0, 0, 0.393], ["Bi", "6c", 0, 0, 0.2106], ["Sb", "3a", 0, 0, 0]], "relaxed_in": "r²SCAN+rVV10", "starting_structure": "a calculated one from the Alexandria database"}, "values": {"mean_charges_e": {"Au": -0.59, "Bi": 0.34, "Sb": 0.51}, "mean_basin_volumes_Å3": {"Au": 24.4, "Bi": 28.2, "Sb": 22.6}}, "ground_state": {"method": "r²SCAN+rVV10", "program": "our DFT code", "energy_above_hull_meV_per_atom": 40, "magnetic_order": "none"}, "run_times": {"this_property": ["Our DFT code, r²SCAN+rVV10 single point with Bader charges (5 atoms, 722 k-points): 17 s on 4 vCPUs (AMD EPYC)."]}}